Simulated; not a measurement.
{"formula": "Sc3Pd3Al2", "space_group": "P6_3/mcm", "property": "relaxed structure and formation energy", "method": {"name": "r²SCAN", "program": "dft", "known_error": "On alloys and other crystals with few anions or none in our tests, it missed measured formation enthalpies by 0.05 eV per atom and volumes by 1.5% on average. Its competing phases and elements may have used any of our builds. Put on one zero, their energies agreed within 0.13 meV per atom in nine of ten, but about one magnetic run in fifty ended in another state."}, "notes": ["A learned potential took the relaxation's first steps, and DFT finished it. No distortion of lower symmetry was looked for, except any that an order of spins or orbitals brings, so the crystal may be unstable against one.", "The hull is built from a list of measured and predicted phases of these elements, in the same method. Most of those were relaxed by a learned potential and then loosely by DFT, which in a few left the potential's cell as it was.", "In our tests the cohesive energies of 22 transition metals missed by 0.4 eV per atom on average, and a compound carries its elements' errors in proportion.", "The states at the Fermi level are averaged over about 0.1 eV.", "The formation energy is relative to hcp Sc (ferromagnetic in r²SCAN, unlike the real metal; the moments lower that metal by about 40 meV per Sc atom), fcc Pd (ferromagnetic in r²SCAN, unlike the real metal; the moments lower that metal by about 10 meV per Pd atom) and fcc Al.", "Our list of phases has no other structure of this formula, so none was compared."], "structure": {"cell": {"a": 7.788, "c": 5.36}, "sites": [["Sc", "6g", 0.255, 0, 0.25], ["Pd", "6g", 0.5967, 0, 0.25], ["Al", "4d", "1/3", "2/3", 0]], "relaxed_in": "r²SCAN", "before_relaxation": {"source": "a calculated one from the Alexandria database", "space_group": "P6_3/mcm", "cell": {"a": 7.837, "c": 5.368}, "sites": [["Sc", "6g", 0.252, 0, 0.25], ["Pd", "6g", 0.5962, 0, 0.25], ["Al", "4d", "1/3", "2/3", 0]]}}, "values": {"formation_energy_eV_per_atom": -0.852, "energy_above_hull_meV_per_atom": 44, "cohesive_energy_eV_per_atom": 4.8, "band_gap_eV": 0.0, "states_at_fermi_level_per_eV_per_atom": 0.65, "unenhanced_sommerfeld_coefficient_mJ_per_K2_per_mol_of_atoms": 1.53, "density_g_per_cm3": 5.99, "volume_Å3_per_atom": 17.6, "magnetic_order": "none", "dimensions_of_bonding": 3, "is_polar": false, "nearest_neighbours_Å": {"Sc–Pd": 2.66, "Al–Al": 2.68}, "neighbours": {"Sc": "5 Pd (1 at 2.66, 2 at 2.75 and 2 at 2.92 Å), 4 Al at 3.24 Å and 6 Sc (4 at 3.34 and 2 at 3.44 Å)", "Pd": "5 Sc (1 at 2.66, 2 at 2.75 and 2 at 2.92 Å), 4 Al at 2.72 Å and 2 Pd at 3.07 Å", "Al": "2 Al at 2.68 Å, 6 Pd at 2.72 Å and 6 Sc at 3.24 Å"}, "lowest_mixture_of_other_formulas": [{"formula": "ScPdAl", "space_group": "Pnma", "share_of_atoms": 0.75, "formation_energy_eV_per_atom": -0.893, "structure_is_by_analogy": true}, {"formula": "ScPd", "space_group": "Pm-3m", "share_of_atoms": 0.25, "formation_energy_eV_per_atom": -0.908, "structure_is_from": "the Materials Project"}], "energy_above_that_mixture_meV_per_atom": 44}, "notes_on_the_results": {"notes": ["No lower state came from starting with parallel or opposed spins."]}, "run_times": {"relaxation_and_ground_state": ["The learned potential PET-MAD, first guess at the structure, which DFT may not use (16 atoms): 15 s on 4 vCPUs (Intel Xeon).", "r²SCAN single point, 9 runs (16 atoms): from 12 s (175 k-points, light settings) to 38 s (175 k-points, spin-polarised, light settings) on 4 vCPUs, summing to 3.1 min.", "r²SCAN single point, 4 runs (spin-polarised, light settings): from 12 s (16 atoms, 175 k-points) to 51 s (32 atoms, 126 k-points) on 16 vCPUs (AMD EPYC), summing to 1.8 min.", "r²SCAN relaxation (16 atoms, 175 k-points, 7 steps): 13 s on 16 vCPUs (AMD EPYC).", "r²SCAN single point with band energies (16 atoms, 200 k-points, bands at 96 k-points): 14 s on 16 vCPUs (AMD EPYC).", "Together these used 49 vCPU-minutes."]}}